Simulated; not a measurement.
{"material": "amorphous Er₀.₇Si₀.₃O₁.₆₅ on monolayer WS₂", "family": "amorphous insulators on monolayer channels", "design": {"channel": "WS2", "host": "Er", "guest": "Si", "share": 0.3, "nitrogen": 0}, "what": "one periodic stack of amorphous Er₀.₇Si₀.₃O₁.₆₅ and monolayer WS₂, with two interfaces", "formula": "Er30W12H8O75S24Si13", "method": "A stack is periodic, with one perfect trigonal prismatic sheet of 12 formula units between the two faces of a film of the insulator. The film was melted and quenched alone by the learned potential PET-MAD, with every mass set to 25 u, and four hydrogens on each face, which extra anions balance (two H₂O in an oxide). Restraints kept it within 21 Å, the anions apart, and each hydrogen on an anion near its face. That potential, with D3's dispersion, laid the sheet on the film and set the stack's height. Then r²SCAN+rVV10 relaxed its atoms for up to about eight steps at Γ, and r²SCAN at one other k-point lined up the sheet and the film's middle by the potentials at their atoms. The insulator's edges are medians over 6 cells of the glass alone, which PET-MAD quenched and r²SCAN relaxed. They are from PBE0 with 1/ε∞ of exact exchange, in one snapshot of PET-MAD's zero-point and 300 K vibrations. The sheet is cut from the 2H crystal, as r²SCAN+rVV10 relaxes that. Its edges are the free sheet's in HSE06, each moved as spin–orbit coupling moves r²SCAN's. The code is our DFT code, but for the crystal, the spin–orbit shifts and the glass's ε∞, which are VASP's.", "check_against_measurements": {"summary": "This method failed its check, against 20 barriers for holes by photoemission on MoS₂ and WS₂ of one or more layers. A change of insulator was 1.31 eV off (root mean square), where 0.5 was allowed and predicting no change gives 1.28. The values were 1.0 eV off, and the worst, one each of TiO₂ and ZnO, 2.5 eV. Three changes of channel on silica were 0.95 eV off, against 0.57. Six conduction edges by internal photoemission were from 0.4 eV too low to 1.4 eV too high. These figures are from before hydrogen was tethered to the anions in the melt. The channel's gap, which the barrier for electrons subtracts, is unchecked, as are the density, the permittivity and the bonds.", "properties": {}}, "known_limit": "Where our DFT code holds a lanthanide's 4f shell in the core, it uses pslibrary's PAW files with an added f projector. That projector was set by agreement with VASP, so a repeat in VASP isn't wholly independent.", "caveats": ["The barriers rest on the dipoles of the film's faces, which the potential and the assumed amount of hydrogen set, and the standard errors leave that out. The potential feels no long-range field, and nothing keeps a film unpolarised. So a stack's barriers are for the film's middle, between faces whose own can differ by 2 eV. An insulator that is grown on a sheet may meet it quite differently, and its screening of the sheet's gap isn't included.", "A stack has a gap if r²SCAN gives it over 0.3 eV at its one k-point. The others are averaged in, and the mean is unsound if they are the majority.", "The learned potential treated Er as Y. DFT has Er with its 4f shell in the core, so the edges leave out any 4f levels.", "By our own rule, a cell is partly crystallised if its cations' strongest Bragg peak is over half a perfect crystal's. Glassy ones have 0.15 to 0.4 of it, and some lie between.", "The hybrid's gaps of these glasses can miss those of real films by about 2 eV either way. Silica's is 9.9 eV against a measured 8.9 (Afanas'ev and Stesmans, 2000).", "The quick quench leaves defects in some films, such as molecules of water, or silicon with under four anions."], "this_stack": {"electron_barrier_ev": 2.64, "hole_barrier_ev": 1.751, "r2scan_gap_at_one_k_point_ev": 1.795}, "mean_of_all_stacks": {"electron_barrier_ev": 2.783, "hole_barrier_ev": 1.609, "percent_with_a_gap": 100.0}, "partly_crystallised": false, "strongest_bragg_peak_of_the_cations": 0.307, "closest_pair_across_without_hydrogen": {"atoms": "S–O", "angstrom": 2.82}, "hydrogens_on_no_anion": 0, "quench_ps": 15.0, "structure_from_learned_potential": {"lattice_angstrom": [[10.97, 0.0, 0.0], [-5.485, 9.5, 0.0], [0.0, 0.0, 24.631]], "sites_fractional": [["W", 0.1595, 0.6589, 0.061], ["S", 0.8248, 0.3264, 0.9969], ["S", 0.8263, 0.327, 0.1216], ["W", 0.3249, 0.9922, 0.06], ["S", 0.994, 0.6582, 0.9974], ["S", 0.9916, 0.6592, 0.1243], ["W", 0.1567, 0.1572, 0.0611], ["S", 0.8252, 0.826, 0.9975], ["S", 0.824, 0.8249, 0.1229], ["W", 0.3257, 0.4921, 0.0602], ["S", 0.9924, 0.1593, 0.9969], ["S", 0.9905, 0.1595, 0.1239], ["W", 0.4922, 0.8252, 0.0601], ["S", 0.1612, 0.4936, 0.9972], ["S", 0.1592, 0.4918, 0.1238], ["W", 0.4909, 0.3243, 0.0599], ["S", 0.158, 0.9924, 0.9967], ["S", 0.1585, 0.9913, 0.1241], ["W", 0.6571, 0.6577, 0.06], ["S", 0.3226, 0.323, 0.9976], ["S", 0.3255, 0.3256, 0.1238], ["W", 0.8249, 0.9932, 0.0602], ["S", 0.4914, 0.6577, 0.9966], ["S", 0.4921, 0.659, 0.1237], ["W", 0.6573, 0.1581, 0.0595], ["S", 0.3255, 0.8249, 0.997], ["S", 0.3264, 0.8267, 0.1237], ["W", 0.8251, 0.4934, 0.0602], ["S", 0.4911, 0.1589, 0.9959], ["S", 0.492, 0.1592, 0.123], ["W", 0.9927, 0.8257, 0.0604], ["S", 0.6567, 0.4908, 0.997], ["S", 0.6576, 0.4915, 0.1234], ["W", 0.9933, 0.3261, 0.06], ["S", 0.6582, 0.9918, 0.9963], ["S", 0.6582, 0.9928, 0.1231], ["O", 0.7693, 0.7712, 0.6871], ["Si", 0.8816, 0.1223, 0.4172], ["O", 0.7825, 0.1954, 0.6595], ["O", 0.5133, 0.4888, 0.6684], ["O", 0.6737, 0.1837, 0.2231], ["Er", 0.696, 0.5932, 0.6189], ["Si", 0.7263, 0.1832, 0.285], ["Er", 0.5818, 0.9243, 0.3505], ["O", 0.5525, 0.5401, 0.3722], ["Si", 0.1436, 0.2436, 0.7092], ["O", 0.0227, 0.694, 0.4629], ["Er", 0.9527, 0.1958, 0.8216], ["O", 0.1502, 0.634, 0.2645], ["O", 0.8736, 0.3827, 0.5244], ["O", 0.0221, 0.8274, 0.7265], ["Er", 0.6088, 0.5358, 0.8488], ["O", 0.1482, 0.5005, 0.4896], ["O", 0.0541, 0.0835, 0.8598], ["Er", 0.8307, 0.0083, 0.6831], ["O", 0.6781, 0.6494, 0.4661], ["O", 0.9928, 0.2179, 0.7313], ["O", 0.3281, 0.6673, 0.6328], ["O", 0.877, 0.9797, 0.3918], ["Er", 0.027, 0.9073, 0.4164], ["O", 0.6343, 0.415, 0.5658], ["O", 0.441, 0.464, 0.9041], ["O", 0.6623, 0.9672, 0.5198], ["O", 0.0938, 0.5866, 0.689], ["Si", 0.1775, 0.6604, 0.6339], ["O", 0.355, 0.8346, 0.5084], ["O", 0.4483, 0.8164, 0.2477], ["O", 0.3897, 0.5469, 0.4497], ["O", 0.828, 0.5686, 0.6858], ["O", 0.1983, 0.3793, 0.8184], ["Si", 0.735, 0.2992, 0.8041], ["Er", 0.4902, 0.6643, 0.6907], ["O", 0.9447, 0.9108, 0.2456], ["O", 0.864, 0.0149, 0.5926], ["O", 0.9847, 0.362, 0.8883], ["Er", 0.4639, 0.3346, 0.7335], ["Er", 0.7751, 0.5144, 0.4993], ["Er", 0.9392, 0.8576, 0.8336], ["O", 0.6055, 0.7255, 0.5876], ["Er", 0.2861, 0.2723, 0.8694], ["O", 0.2505, 0.4156, 0.7129], ["O", 0.4348, 0.1805, 0.6664], ["O", 0.9991, 0.2438, 0.3749], ["O", 0.4882, 0.2121, 0.4836], ["O", 0.0036, 0.7318, 0.3631], ["Si", 0.2996, 0.4948, 0.775], ["O", 0.3587, 0.2843, 0.4063], ["O", 0.3383, 0.9452, 0.7281], ["O", 0.0772, 0.7429, 0.8331], ["O", 0.4669, 0.5392, 0.7741], ["O", 0.7051, 0.7855, 0.8577], ["O", 0.0934, 0.5557, 0.3895], ["O", 0.8219, 0.5922, 0.273], ["Si", 0.8539, 0.7066, 0.7216], ["O", 0.1951, 0.8154, 0.6265], ["Er", 0.4906, 0.8444, 0.5817], ["Er", 0.4555, 0.2107, 0.5794], ["O", 0.6561, 0.2888, 0.745], ["O", 0.842, 0.9678, 0.7766], ["O", 0.5633, 0.7817, 0.415], ["O", 0.8178, 0.4881, 0.4064], ["Si", 0.5506, 0.6309, 0.4274], ["Er", 0.082, 0.1339, 0.5604], ["O", 0.22, 0.0435, 0.5821], ["O", 0.1266, 0.0143, 0.3366], ["Er", 0.9438, 0.5391, 0.8688], ["O", 0.765, 0.0595, 0.2948], ["Si", 0.0402, 0.4453, 0.5399], ["Si", 0.9835, 0.6081, 0.4049], ["Er", 0.3103, 0.7045, 0.4338], ["O", 0.4234, 0.944, 0.3988], ["Er", 0.0864, 0.437, 0.3131], ["Er", 0.1793, 0.3523, 0.4407], ["O", 0.9659, 0.1717, 0.4749], ["O", 0.8394, 0.662, 0.8941], ["O", 0.0025, 0.9402, 0.5041], ["O", 0.2664, 0.2504, 0.5018], ["Er", 0.023, 0.7681, 0.2756], ["Er", 0.8863, 0.4014, 0.7001], ["O", 0.4528, 0.3079, 0.8199], ["O", 0.7187, 0.392, 0.8516], ["O", 0.5921, 0.9027, 0.6748], ["O", 0.586, 0.1429, 0.3213], ["Er", 0.2088, 0.0065, 0.6757], ["Si", 0.3408, 0.1915, 0.4611], ["Si", 0.4063, 0.3948, 0.3539], ["O", 0.3076, 0.6437, 0.7675], ["O", 0.869, 0.6946, 0.5565], ["Er", 0.7067, 0.4328, 0.3244], ["O", 0.8489, 0.341, 0.3018], ["Er", 0.7925, 0.1674, 0.5703], ["Si", 0.3022, 0.7627, 0.2842], ["Er", 0.772, 0.843, 0.5272], ["O", 0.2717, 0.414, 0.3472], ["O", 0.9084, 0.411, 0.7882], ["O", 0.7269, 0.1515, 0.8145], ["O", 0.1026, 0.1522, 0.6532], ["O", 0.3549, 0.7223, 0.3388], ["O", 0.7927, 0.6615, 0.7821], ["O", 0.7235, 0.0972, 0.4154], ["Er", 0.3533, 0.0706, 0.3447], ["Er", 0.1059, 0.823, 0.543], ["Er", 0.9805, 0.0771, 0.3053], ["O", 0.0392, 0.319, 0.5742], ["O", 0.2269, 0.1755, 0.7402], ["O", 0.5524, 0.0811, 0.5836], ["Er", 0.5359, 0.0347, 0.473], ["O", 0.2503, 0.0331, 0.4383], ["Er", 0.5518, 0.0773, 0.6956], ["O", 0.0721, 0.2726, 0.2559], ["O", 0.4591, 0.3172, 0.3126], ["O", 0.274, 0.8951, 0.2876], ["Er", 0.1835, 0.7491, 0.7594], ["O", 0.0819, 0.5833, 0.5792], ["H", 0.4594, 0.8714, 0.2156], ["H", 0.7452, 0.244, 0.1975], ["H", 0.0758, 0.2701, 0.2169], ["H", 0.8713, 0.8723, 0.2186], ["H", 0.754, 0.9006, 0.7944], ["H", 0.0294, 0.3589, 0.9214], ["H", 0.6624, 0.8282, 0.8784], ["H", 0.8176, 0.6929, 0.9273]]}, "structure_after_r2scan": {"lattice_angstrom": [[10.97, 0.0, 0.0], [-5.485, 9.5, 0.0], [0.0, 0.0, 24.631]], "sites_fractional": [["W", 0.1511, 0.6263, 0.0589], ["S", 0.8166, 0.2926, 0.9944], ["S", 0.819, 0.2951, 0.1201], ["W", 0.3167, 0.9597, 0.0585], ["S", 0.9857, 0.6262, 0.9946], ["S", 0.9833, 0.6256, 0.1223], ["W", 0.1495, 0.1253, 0.0593], ["S", 0.8167, 0.795, 0.9966], ["S", 0.8164, 0.7924, 0.1224], ["W", 0.3185, 0.4597, 0.0584], ["S", 0.9834, 0.1258, 0.9949], ["S", 0.9836, 0.1274, 0.1229], ["W", 0.484, 0.7922, 0.0591], ["S", 0.1529, 0.4606, 0.9952], ["S", 0.1513, 0.4594, 0.1223], ["W", 0.4831, 0.2924, 0.0579], ["S", 0.1498, 0.9596, 0.9948], ["S", 0.1502, 0.9586, 0.1228], ["W", 0.6486, 0.6252, 0.0586], ["S", 0.3147, 0.2908, 0.9947], ["S", 0.3176, 0.2927, 0.1223], ["W", 0.8165, 0.9611, 0.0593], ["S", 0.4834, 0.6259, 0.9943], ["S", 0.4835, 0.6255, 0.1229], ["W", 0.6494, 0.1261, 0.0582], ["S", 0.3177, 0.7928, 0.9951], ["S", 0.3171, 0.7933, 0.1225], ["W", 0.8164, 0.4605, 0.0578], ["S", 0.4829, 0.1256, 0.9942], ["S", 0.4832, 0.1264, 0.1219], ["W", 0.9841, 0.7927, 0.0588], ["S", 0.6487, 0.4596, 0.9941], ["S", 0.6495, 0.4586, 0.122], ["W", 0.985, 0.2932, 0.058], ["S", 0.65, 0.959, 0.9949], ["S", 0.6496, 0.9606, 0.1227], ["O", 0.7721, 0.7843, 0.6849], ["Si", 0.8835, 0.1341, 0.4201], ["O", 0.7891, 0.2056, 0.6584], ["O", 0.5132, 0.5057, 0.6676], ["O", 0.6777, 0.1822, 0.2262], ["Er", 0.6915, 0.6055, 0.6177], ["Si", 0.7286, 0.189, 0.2892], ["Er", 0.5802, 0.9325, 0.354], ["O", 0.5541, 0.5481, 0.3758], ["Si", 0.1474, 0.2491, 0.7087], ["O", 0.0198, 0.7017, 0.4673], ["Er", 0.9569, 0.2028, 0.8194], ["O", 0.1552, 0.6432, 0.2693], ["O", 0.8724, 0.3913, 0.5262], ["O", 0.0264, 0.8371, 0.7216], ["Er", 0.6106, 0.5378, 0.8451], ["O", 0.1462, 0.505, 0.4878], ["O", 0.0577, 0.0902, 0.8553], ["Er", 0.8313, 0.0174, 0.6828], ["O", 0.6806, 0.6603, 0.4696], ["O", 0.9959, 0.2171, 0.7318], ["O", 0.3321, 0.6841, 0.633], ["O", 0.8819, 0.993, 0.3946], ["Er", 0.0278, 0.9219, 0.4193], ["O", 0.6323, 0.4267, 0.5656], ["O", 0.4417, 0.4522, 0.9008], ["O", 0.6679, 0.9813, 0.5221], ["O", 0.0927, 0.5958, 0.6866], ["Si", 0.1789, 0.672, 0.6321], ["O", 0.3676, 0.842, 0.5089], ["O", 0.4582, 0.8445, 0.2577], ["O", 0.3909, 0.5555, 0.452], ["O", 0.8248, 0.5784, 0.6818], ["O", 0.2021, 0.386, 0.8169], ["Si", 0.738, 0.3082, 0.7982], ["Er", 0.4893, 0.6784, 0.6903], ["O", 0.9396, 0.9121, 0.2552], ["O", 0.8675, 0.026, 0.5932], ["O", 0.9883, 0.3777, 0.8829], ["Er", 0.4677, 0.3462, 0.728], ["Er", 0.7803, 0.5296, 0.5022], ["Er", 0.937, 0.8615, 0.8316], ["O", 0.6077, 0.7389, 0.5872], ["Er", 0.2903, 0.2721, 0.8595], ["O", 0.2517, 0.4219, 0.7119], ["O", 0.4354, 0.193, 0.664], ["O", 0.0012, 0.2571, 0.3783], ["O", 0.4852, 0.2113, 0.4862], ["O", 0.0011, 0.7477, 0.3684], ["Si", 0.3011, 0.5038, 0.7732], ["O", 0.3623, 0.2899, 0.4089], ["O", 0.3432, 0.9546, 0.7226], ["O", 0.0783, 0.7535, 0.8267], ["O", 0.4697, 0.5529, 0.7733], ["O", 0.7111, 0.7831, 0.8621], ["O", 0.0948, 0.5733, 0.3904], ["O", 0.8293, 0.5946, 0.2799], ["Si", 0.8572, 0.7184, 0.7182], ["O", 0.1913, 0.8249, 0.6251], ["Er", 0.4966, 0.8571, 0.5823], ["Er", 0.4585, 0.2198, 0.5787], ["O", 0.6565, 0.2948, 0.7395], ["O", 0.8421, 0.9717, 0.7766], ["O", 0.5664, 0.7921, 0.4178], ["O", 0.8175, 0.4983, 0.4096], ["Si", 0.553, 0.6407, 0.4304], ["Er", 0.084, 0.1435, 0.5614], ["O", 0.2245, 0.0552, 0.5809], ["O", 0.1315, 0.0329, 0.3422], ["Er", 0.9451, 0.5488, 0.8594], ["O", 0.7667, 0.0656, 0.3008], ["Si", 0.0406, 0.453, 0.5391], ["Si", 0.9831, 0.6209, 0.4083], ["Er", 0.3124, 0.7097, 0.4363], ["O", 0.4255, 0.9553, 0.4009], ["Er", 0.0852, 0.4452, 0.3178], ["Er", 0.1837, 0.3592, 0.4426], ["O", 0.9694, 0.1823, 0.4775], ["O", 0.8446, 0.6636, 0.8905], ["O", 0.0023, 0.9515, 0.5065], ["O", 0.2654, 0.2583, 0.5028], ["Er", 0.0229, 0.775, 0.2827], ["Er", 0.8834, 0.416, 0.6948], ["O", 0.4627, 0.321, 0.8125], ["O", 0.7215, 0.4013, 0.8456], ["O", 0.5969, 0.9138, 0.6742], ["O", 0.5874, 0.1525, 0.3241], ["Er", 0.2134, 0.0173, 0.6733], ["Si", 0.3396, 0.1958, 0.4636], ["Si", 0.4088, 0.4025, 0.3569], ["O", 0.3045, 0.6509, 0.7645], ["O", 0.8694, 0.7069, 0.5584], ["Er", 0.7071, 0.4342, 0.3295], ["O", 0.8505, 0.3474, 0.3059], ["Er", 0.7978, 0.177, 0.5709], ["Si", 0.3036, 0.7734, 0.291], ["Er", 0.7745, 0.8566, 0.5287], ["O", 0.2719, 0.4195, 0.3512], ["O", 0.9091, 0.4251, 0.7807], ["O", 0.7381, 0.1655, 0.8112], ["O", 0.1088, 0.1602, 0.6521], ["O", 0.3574, 0.7294, 0.3444], ["O", 0.7975, 0.6705, 0.7791], ["O", 0.7239, 0.1054, 0.4183], ["Er", 0.3542, 0.0804, 0.3495], ["Er", 0.0993, 0.8334, 0.5444], ["Er", 0.9827, 0.0877, 0.3104], ["O", 0.0414, 0.3277, 0.5738], ["O", 0.2353, 0.1852, 0.7391], ["O", 0.5551, 0.0909, 0.5881], ["Er", 0.537, 0.0397, 0.4745], ["O", 0.2473, 0.0372, 0.4415], ["Er", 0.5548, 0.0898, 0.6888], ["O", 0.0692, 0.2803, 0.2613], ["O", 0.4637, 0.3254, 0.316], ["O", 0.2685, 0.9012, 0.2957], ["Er", 0.1863, 0.7613, 0.7542], ["O", 0.0869, 0.5944, 0.577], ["H", 0.4783, 0.9139, 0.2298], ["H", 0.7509, 0.234, 0.2], ["H", 0.0946, 0.287, 0.2237], ["H", 0.8584, 0.8685, 0.2318], ["H", 0.7494, 0.9057, 0.7906], ["H", 0.069, 0.3988, 0.905], ["H", 0.6604, 0.8306, 0.8713], ["H", 0.8142, 0.6951, 0.9215]]}, "definitions": "The barrier for holes is the channel's valence edge less the insulator's, and that for electrons is the insulator's conduction edge less the channel's. By our own rule, the glass's valence edge passes over one filled level for every 20 anions, which in oxides usually puts it 0.2 to 0.7 eV under the highest, and with nitrogen can put it further. Its conduction edge passes over up to as many empty levels that are spread over fewer than ten atoms.", "run_times": ["r²SCAN and HSE06 on the channel in our DFT code, 2 runs (3 to 12 atoms): 22 to 28 s each on 16 vCPUs (AMD EPYC, Intel Xeon).", "melt, quench and vibrations of the glass with PET-MAD, 6 runs (106 atoms): 1,964 to 2,140 s each on 4 vCPUs (AMD EPYC).", "r²SCAN relaxation of the glass in our DFT code, 6 runs (106 atoms): 131 to 493 s each on 16 vCPUs (AMD EPYC, Intel Xeon).", "levels of the glass in our DFT code, once with HSE06 and twice with dielectric-dependent PBE0, 6 runs (106 atoms): 230 to 406 s each on 16 vCPUs (AMD EPYC, Intel Xeon).", "melt and quench of the film with PET-MAD, 16 runs (126 atoms): 1,386 to 2,159 s each on 4 vCPUs (AMD EPYC).", "relaxation of the sheet on the film with PET-MAD and D3, 16 runs (162 atoms): 389 to 537 s each on 4 vCPUs (AMD EPYC).", "r²SCAN+rVV10 relaxation of the stack in our DFT code, 16 runs (162 atoms): 60 to 355 s each on 16 vCPUs (AMD EPYC, Intel Xeon)."]}